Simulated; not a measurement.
{"material": "amorphous Ge₂₉Sn₂₇In₂₃Zn₂₁ oxide", "family": "amorphous oxide semiconductors", "design": {"base": "Sn", "second": "In", "second_percent": 23, "third": "Ge", "third_percent": 29, "fourth": "Zn", "fourth_percent": 21}, "nominal_atomic_percent": {"Ge": 10.84, "In": 8.6, "O": 62.62, "Sn": 10.09, "Zn": 7.85}, "method": "One cell of this glass, which learned potentials quenched from the melt and DFT then relaxed. One cell's values scatter about the glass's. Springs kept the hot anions from pairing. So fast a quench leaves more disorder than a real glass has, and the composition may really crystallise or unmix. VASP then calculated the cells in r²SCAN+rVV10 at one k-point, without spin. A cell counts as relaxed if no force is over 0.15 eV/Å. A learned potential proposes how the ions follow a strain or a field, and directions in which it slides are pinned. That can leave one cell's modulus a fifth too high. The moduli are Voigt's averages, an upper bound. Neighbours are counted within 1.32 times the cation's usual distance to its three nearest anions, and their means are over the cations. The mean bond length averages each kind of bond's median. The formation energy is from the elements' crystals and molecules, whose runs had their own cutoff and k-meshes, with no correction. The electrons' responses are plain r²SCAN's. ε∞ is from our DFT code, by perturbation theory on a 3×3×3 mesh, with the cells as VASP had relaxed them. The ions' part of κ is VASP's, with Born charges from a finite field at one k-point. The spectrum is VASP's, of independent electrons on a 3×3×3 mesh, with the empty bands raised by HSE06's shift. Tauc's line is fitted where α is 30,000 to 200,000 per cm, and no gap is given where it ends well below the cells' lowest transitions. The index is at 633 nm, from our DFT code's ε∞, with that spectrum's dispersion.", "check_against_measurements": {"summary": "Against measurements on dense films and bulk glasses of oxides and oxynitrides, this method's mean error, and its root-mean-square error in a change, were: density 1% low and 5% (45 cases); Young's modulus 18% low and 21% (29 cases); index 1% high and 3% (34 cases); dielectric constant κ 3% low and 37% (76 cases); Tauc gap 13% low and 23% (31 cases, and 1 with no value). Over amorphous materials of all sorts, they were 1% high and 2% for 50 bond lengths, and 1% high and 13% for 53 coordination numbers. No formation energy or thermal conductivity was compared. Those cases had ε∞ from VASP's finite field at one k-point, so the index and κ with our DFT code's ε∞ haven't been compared with measurements.", "properties": {"density": {"bar": "met", "least_change_taken_as_resolved": "12%"}, "Young's modulus": {"bar": "missed, with an error in a change of 21% (23% among films), against a bar of 11% and 64% for predicting no change", "least_change_taken_as_resolved": "26%"}, "refractive index": {"bar": "missed, with an error in a change of 4.1% among films, against a bar of 3.5% and 19% for predicting no change", "least_change_taken_as_resolved": "7%"}, "dielectric constant κ": {"bar": "missed, with an error in a change of 37% (45% among films), against a bar of 15% and 90% for predicting no change", "least_change_taken_as_resolved": "57%"}, "mean bond length": {"bar": "missed, with an error in a change of 2.7% among films, against a bar of 2% and 22% for predicting no change", "least_change_taken_as_resolved": "4%"}, "mean coordination number": {"bar": "missed, with an error in a change of 13% (15% among films), against a bar of 10% and 69% for predicting no change", "least_change_taken_as_resolved": "17%"}}}, "atoms_in_the_cell": {"Ge": 11, "In": 8, "O": 62, "Sn": 10, "Zn": 8}, "density_g_per_cm3": 5.944, "youngs_modulus_gpa": 104.79, "mean_coordination": 5.135, "mean_bond_length_angstrom": 2.009, "formation_energy_ev_per_atom": -1.735, "static_dielectric_constant": 13.277, "refractive_index": 2.037, "tauc_gap_ev": 2.649, "bulk_modulus_gpa": 105.329, "shear_modulus_gpa": 39.271, "electronic_dielectric_constant": 3.98, "hse06_gap_between_levels_at_gamma_ev": 2.291, "failures": [], "structure_from_the_learned_potential": {"cubic_cell_side_angstrom": 10.746, "positions_angstrom": {"Ge": [[10.357, 4.941, 3.137], [6.534, 4.418, 4.436], [4.794, 3.18, 6.737], [9.09, 1.551, 7.7], [4.495, 7.081, 2.915], [7.604, 6.869, 6.72], [3.957, 2.479, 9.362], [3.6, 1.077, 2.18], [1.849, 2.98, 5.617], [1.332, 0.216, 3.602], [9.747, 5.342, 9.859]], "In": [[7.219, 5.517, 1.347], [8.571, 9.725, 9.779], [9.877, 4.569, 6.783], [1.67, 3.959, 0.726], [6.874, 3.92, 9.185], [10.217, 7.401, 1.82], [2.19, 6.248, 4.915], [6.355, 1.751, 1.084]], "O": [[8.809, 5.83, 2.788], [0.886, 1.627, 5.011], [4.058, 8.729, 2.468], [6.991, 8.68, 10.693], [7.799, 0.687, 10.711], [5.166, 1.899, 2.877], [9.035, 6.466, 0.236], [1.979, 0.101, 1.868], [5.269, 9.066, 8.112], [4.649, 0.297, 0.906], [9.099, 2.625, 6.334], [8.262, 1.557, 2.244], [9.149, 8.446, 3.48], [2.435, 8.075, 9.083], [2.944, 2.751, 1.906], [4.334, 0.987, 8.552], [10.71, 1.081, 0.02], [0.699, 5.473, 1.808], [8.619, 4.999, 8.549], [4.526, 8.167, 10.525], [10.476, 3.856, 10.493], [1.055, 9.566, 4.563], [6.227, 5.733, 10.276], [4.122, 6.753, 4.557], [3.543, 6.081, 1.829], [2.647, 10.03, 6.889], [0.364, 6.58, 3.999], [5.799, 4.746, 2.862], [6.238, 7.287, 2.372], [8.104, 0.083, 7.83], [8.415, 0.473, 4.64], [10.118, 3.267, 2.414], [3.091, 0.674, 3.889], [1.811, 6.527, 6.898], [3.942, 3.887, 8.137], [7.442, 2.967, 4.311], [10.537, 9.069, 9.491], [1.326, 8.142, 1.032], [1.127, 3.769, 7.03], [8.711, 2.491, 9.096], [7.259, 5.83, 5.109], [6.339, 2.894, 7.418], [0.0, 0.935, 7.727], [5.669, 0.23, 5.716], [7.731, 8.247, 8.155], [10.477, 0.7, 3.012], [2.181, 10.683, 9.869], [4.991, 4.026, 5.217], [2.311, 2.697, 9.874], [10.253, 4.114, 4.717], [6.744, 10.116, 2.687], [7.633, 3.58, 0.539], [3.383, 2.183, 6.185], [9.667, 9.449, 1.152], [6.237, 6.205, 7.628], [9.32, 6.543, 6.467], [2.57, 5.361, 10.137], [2.386, 4.163, 4.42], [0.279, 6.025, 8.882], [5.276, 2.937, 10.388], [7.177, 8.273, 5.636], [10.505, 8.873, 6.739]], "Sn": [[0.781, 9.999, 0.363], [8.746, 10.333, 2.787], [6.742, 9.778, 6.857], [9.401, 2.241, 4.145], [3.492, 9.851, 8.669], [6.12, 7.46, 9.266], [9.205, 2.278, 0.486], [0.678, 7.819, 8.084], [2.843, 7.118, 0.207], [5.61, 9.224, 1.316]], "Zn": [[0.793, 10.476, 6.395], [6.514, 1.069, 4.161], [1.058, 1.479, 9.168], [7.567, 7.381, 3.853], [3.766, 0.206, 5.675], [2.203, 5.071, 8.223], [4.043, 3.776, 3.195], [10.325, 8.088, 5.023]]}}, "structure_relaxed_by_dft": {"cubic_cell_side_angstrom": 10.728, "positions_angstrom": {"Ge": [[10.349, 4.934, 3.131], [6.528, 4.404, 4.431], [4.797, 3.141, 6.722], [9.055, 1.563, 7.686], [4.497, 7.07, 2.925], [7.601, 6.851, 6.726], [3.948, 2.475, 9.347], [3.593, 1.076, 2.174], [1.843, 2.98, 5.6], [1.336, 0.203, 3.598], [9.72, 5.345, 9.843]], "In": [[7.205, 5.51, 1.351], [8.562, 9.713, 9.768], [9.87, 4.565, 6.764], [1.655, 3.946, 0.723], [6.853, 3.926, 9.164], [10.196, 7.393, 1.822], [2.196, 6.251, 4.898], [6.345, 1.759, 1.082]], "O": [[8.789, 5.814, 2.79], [0.873, 1.621, 4.991], [4.046, 8.718, 2.467], [6.978, 8.671, 10.673], [7.78, 0.689, 10.689], [5.153, 1.905, 2.868], [9.005, 6.475, 0.237], [1.979, 0.095, 1.861], [5.267, 9.049, 8.088], [4.642, 0.294, 0.895], [9.072, 2.633, 6.315], [8.251, 1.549, 2.238], [9.137, 8.432, 3.479], [2.429, 8.057, 9.07], [2.926, 2.745, 1.898], [4.336, 0.981, 8.537], [10.686, 1.078, 0.005], [0.689, 5.477, 1.78], [8.591, 5.012, 8.523], [4.51, 8.16, 10.505], [10.451, 3.851, 10.47], [1.075, 9.522, 4.555], [6.207, 5.729, 10.265], [4.141, 6.742, 4.575], [3.536, 6.066, 1.841], [2.629, 10.007, 6.891], [0.366, 6.567, 3.985], [5.789, 4.753, 2.858], [6.237, 7.288, 2.368], [8.075, 0.09, 7.827], [8.407, 0.461, 4.649], [10.114, 3.257, 2.404], [3.093, 0.665, 3.885], [1.806, 6.521, 6.88], [3.951, 3.878, 8.117], [7.442, 2.957, 4.283], [10.522, 9.047, 9.48], [1.327, 8.132, 1.04], [1.13, 3.764, 7.027], [8.69, 2.506, 9.085], [7.27, 5.801, 5.126], [6.353, 2.869, 7.402], [10.714, 0.943, 7.703], [5.651, 0.237, 5.71], [7.734, 8.215, 8.147], [10.459, 0.68, 3.006], [2.179, 10.672, 9.848], [4.983, 4.002, 5.206], [2.297, 2.702, 9.845], [10.26, 4.099, 4.71], [6.725, 10.101, 2.692], [7.626, 3.588, 0.541], [3.366, 2.165, 6.173], [9.648, 9.434, 1.149], [6.211, 6.187, 7.619], [9.329, 6.542, 6.456], [2.585, 5.341, 10.125], [2.383, 4.167, 4.402], [0.285, 6.021, 8.879], [5.267, 2.939, 10.375], [7.162, 8.253, 5.626], [10.464, 8.875, 6.735]], "Sn": [[0.782, 9.983, 0.36], [8.727, 10.31, 2.786], [6.736, 9.765, 6.833], [9.398, 2.23, 4.142], [3.492, 9.826, 8.663], [6.108, 7.449, 9.252], [9.193, 2.28, 0.487], [0.674, 7.81, 8.061], [2.833, 7.101, 0.213], [5.6, 9.212, 1.314]], "Zn": [[0.78, 10.469, 6.377], [6.495, 1.066, 4.153], [1.051, 1.483, 9.134], [7.562, 7.355, 3.858], [3.749, 0.187, 5.664], [2.204, 5.065, 8.216], [4.032, 3.78, 3.178], [10.299, 8.06, 5.029]]}}, "run_times": ["r²SCAN response to a field in our DFT code, 4 runs (99 to 104 atoms): 28 to 33 s each on one H100."]}